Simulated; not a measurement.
{"formula": "MgPuF5", "space_group": "C2/c", "property": "relaxed structure and formation energy", "method": {"name": "r²SCAN+U (U = 1 eV on Pu)", "program": "dft", "known_error": "On 18 oxides and halides of Np and Pu in our tests, each left out of the fit of its elements' energies, it missed measured formation enthalpies by 0.04 eV per atom on average, but, partly against estimated enthalpies, it put some halides 0.05 to 0.27 too low."}, "notes": ["A learned potential took the relaxation's first steps, and DFT finished it. No distortion of lower symmetry was looked for, except any that an order of spins or orbitals brings, so the crystal may be unstable against one.", "The values with spin–orbit coupling rest on a further run, with no atom moved and the spins started along c. All the others leave it out.", "The hull is built from a list of measured and predicted phases of these elements, in the same method. Most of those were relaxed by a learned potential and then loosely by DFT, which in a few left the potential's cell as it was.", "The energies of the metals with a U, and of O₂, F₂ and Cl₂, each have a shift that is fitted to measured formation enthalpies.", "The density takes Pu's mass number as 244.", "A label such as F1 counts that element's sites, in the structure's order.", "The formation energy is relative to hcp Mg, Pu's fitted energy and F₂'s fitted energy.", "Our list of phases has no other structure of this formula, so none was compared.", "The moments on plutonium are the spins alone, without the orbital moment, which opposes the spin and is usually as large or larger. The real moments on plutonium, and their order, may be quite different, or they may vanish. With five 5f electrons plutonium's real moment is about 1 μB at most, and with six it is zero, so a larger spin here doesn't mean a larger real moment.", "Plutonium has no stable isotope, so this crystal is radioactive.", "The formation energy isn't corrected for spin–orbit coupling.", "In our tests on NpO₂ and PuO₂, the gap in r²SCAN+U was 0.9 to 1.4 eV too narrow (against the measured gaps in McCleskey et al., J. Appl. Phys. 113, 013515, 2013).", "With spin–orbit coupling a gap in r²SCAN+U is usually too narrow, so it needn't be nearer the real one than the gap without.", "r²SCAN+U can choose the wrong magnetic order, or give one to a crystal that really has none."], "caution": "Some of these results are doubtful; see the notes after them.", "values": {"formation_energy_eV_per_atom": -3.972, "energy_above_hull_meV_per_atom": 95, "band_gap_eV": 2.13, "gap_is_direct": true, "least_direct_gap_eV": 2.13, "density_g_per_cm3": 5.62, "volume_Å3_per_atom": 15.33, "magnetic_order": "antiferromagnetic", "kind_of_order_is_decided_in_this_method": true, "net_moment_μB_per_formula_unit": 0.0, "band_gap_with_spin_orbit_eV": 1.93, "dimensions_of_bonding": 3, "is_polar": false, "nearest_neighbours_Å": {"Mg–F": 1.94, "Pu–F": 2.23}, "neighbours": {"Mg": "6 F (2 at 1.94, 2 at 2.01 and 2 at 2.02 Å) [MgF₆ octahedron, angles 82 to 98°]", "Pu": "7 F at 2.23 to 2.43 Å [distorted PuF₇ pentagonal bipyramid]", "F1": "2 Mg at 2.02 Å (149° apart) and 1 Pu at 2.41 Å", "F2": "1 Mg at 2.01 Å and 2 Pu at 2.37 and 2.43 Å", "F3": "1 Mg at 1.94 Å and 1 Pu at 2.23 Å"}, "shortest_distances_of_other_pairs_Å": {"Mg–Pu": 3.54, "Mg–Mg": 3.9, "Pu–Pu": 3.97}, "lowest_mixture_of_other_formulas": [{"formula": "PuF3", "space_group": "P6_3cm", "share_of_atoms": 0.571, "formation_energy_eV_per_atom": -4.229, "structure_is_by_analogy": true}, {"formula": "MgF2", "space_group": "P4_2/mnm", "share_of_atoms": 0.429, "formation_energy_eV_per_atom": -3.849, "structure_is_from": "the Materials Project"}], "energy_above_that_mixture_meV_per_atom": 95}, "structure": {"cell": {"a": 9.212, "b": 6.609, "c": 7.807, "beta": 115.43}, "sites": [["Mg", "4a", 0, 0, 0], ["Pu", "4e", 0, 0.4466, 0.25], ["F", "4e", 0, 0.0813, 0.25], ["F", "8f", 0.0143, 0.3003, 0.9725], ["F", "8f", 0.2324, 0.0265, 0.6217]], "relaxed_in": "r²SCAN+U (U = 1 eV on Pu)", "before_relaxation": {"source": "a calculated one from the Alexandria database", "space_group": "C2/c", "cell": {"a": 9.255, "b": 6.699, "c": 7.842, "beta": 115.23}, "sites": [["Mg", "4a", 0, 0, 0], ["Pu", "4e", 0, 0.4488, 0.25], ["F", "4e", 0, 0.0845, 0.25], ["F", "8f", 0.0115, 0.3011, 0.9704], ["F", "8f", 0.2351, 0.0233, 0.622]]}}, "notes_on_the_results": {"notes": ["The lowest orders that were compared lie within 1 meV per magnetic atom of each other, so in this method the crystal would order only below about 10 K, if at all, unless other pairs of spins couple more strongly.", "Through its 6 F, Mg shares edges with 2 Pu, and corners with 2 Mg (Mg–F–Mg 149°) and 4 Pu. Through its 7 F, Pu shares edges with 2 Mg and 2 Pu, and corners with 4 Mg.", "Occupations of the f shells' natural orbitals, out of 1 for each spin, with U = 1 eV on Pu: Pu, majority 1.00, 0.99 × 4, 0.06, 0.04 and minority 0.05, 0.03 × 2, 0.02 × 2, 0.01 × 2. These 5f orbitals are found without spin–orbit coupling, which would mix them, so the real states are combinations of them.", "The electrons with a U may settle in several states, and this is the lowest that a search found in this cell.", "The band gap is direct, at the zone-boundary point k = (0.5, 0.5, 0). The valence bands are as high at Γ, to within 0.01 eV. Here k is in the reciprocal axes of the conventional cell."]}, "run_times": {"relaxation_and_ground_state": ["The learned potential PET-OMat, first guess at the structure, which DFT may not use (14 atoms): 15 s on 4 vCPUs (Intel Xeon).", "r²SCAN+U single point, 11 runs (spin-polarised): from 19 s (14 atoms, 36 k-points, light settings) to 67 s (14 atoms, 48 k-points) on 4 vCPUs (Intel Xeon), summing to 6.7 min.", "r²SCAN+U single point, 8 runs (spin-polarised): from 12 s (28 atoms, 24 k-points, light settings) to 3.4 min (14 atoms, 196 k-points) on 16 vCPUs (Intel Xeon), summing to 6.5 min.", "r²SCAN+U search for the lowest filling of the orbitals, 2 runs (14 atoms, 12 k-points, spin-polarised, light settings): 25 to 26 s each on 4 vCPUs (Intel Xeon).", "r²SCAN+U relaxation (14 atoms, 48 k-points, spin-polarised, 6 steps): 41 s on 16 vCPUs (Intel Xeon).", "r²SCAN+U single point with band energies, 2 runs (14 atoms, 196 k-points, spin-polarised): 83 s (bands at 36 k-points) and 2.0 min (bands at 107 k-points) on 16 vCPUs (Intel Xeon).", "r²SCAN+U single point with band energies (14 atoms, 32 k-points, bands at 11 k-points, spin-polarised): 66 s on 4 vCPUs (Intel Xeon).", "r²SCAN+U+SOC single point with band energies, 2 runs (14 atoms, 32 k-points): 3.1 min (bands at 11 k-points) and 8.9 min (with a search for the band edges over many further k-points) on 16 vCPUs (Intel Xeon).", "Together these used 6.6 vCPU-hours."]}}